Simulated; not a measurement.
{"formula": "Er2S3", "space_group": "Pnma", "property": "elastic stiffness", "method": {"name": "r²SCAN, from the stresses under strains of about 1% with the atoms relaxed, at 0 K", "program": "our DFT code", "known_error": "In our tests of r²SCAN on semiconductors and insulators without moments, the bulk modulus was typically 6% from the measured one (167 crystals), and the shear modulus 4%, mostly too high (57)."}, "notes": ["The constants are the independent ones, in Voigt's notation, with x along a and y in the plane of a and b.", "The first three moduli are a polycrystal's, as Hill's means of Reuss's and Voigt's bounds, and they give the sound speeds and the Debye temperature. The hydrostatic bulk modulus is a single crystal's, in the limit of zero pressure. The minimum conductivity is Cahill's estimate of what vibrations alone would carry in the same solid fully disordered, at high temperature, and isn't the crystal's.", "An elastically stable crystal can still have unstable vibrations.", "With 4f held in the core, any softening from those electrons' order or their response to a strain is left out. In our tests on 19 such crystals of trivalent lanthanides, eight of them elements, the bulk modulus was typically 4% from the measured one.", "The remaining notes are on the crystal's structure and ground state.", "A real form can lie above another if it is made at high pressure or temperature. DFT can also misrank two forms, as r²SCAN puts rutile above anatase, and hcp Co above bcc.", "Er is calculated as trivalent, with its 4f electrons held in the core, so their moment and levels are left out. Its PAW file is pslibrary's, regenerated with an added f projector that was set by agreement with VASP."], "caution": "The crystal's structure or ground state is in some doubt; see the notes after the results.", "values": {"bulk_modulus_GPa": 88.4, "shear_modulus_GPa": 47.8, "young_modulus_GPa": 122, "poisson_ratio": 0.27, "elastically_stable": true, "elastic_constants_GPa": {"C11": 166, "C12": 52.0, "C13": 68.9, "C22": 175, "C23": 53.3, "C33": 116, "C44": 57.7, "C55": 48.4, "C66": 44.7}, "density_g_per_cm3": 6.85, "hydrostatic_bulk_modulus_GPa": 87.2, "bulk_modulus_bounds_GPa": [87.2, 89.5], "shear_modulus_bounds_GPa": [46.6, 49.0], "universal_anisotropy_index": 0.28, "bulk_over_shear_modulus": 1.85, "young_moduli_along_x_y_z_GPa": [122, 147, 81.4], "linear_compressibilities_along_x_y_z_per_TPa": [2.74, 3.23, 5.49], "longitudinal_sound_speed_km_per_s": 4.71, "transverse_sound_speed_km_per_s": 2.64, "mean_sound_speed_km_per_s": 2.94, "debye_temperature_K": 318, "minimum_lattice_thermal_conductivity_W_per_m_K": 0.73}, "measured": ["Measured on Er2S3 (monoclinic, P21/m): density 6.21 g/cm³.", "Measured on Er2S3 (monoclinic, P21/m): density 6.07 g/cm³ (298 K)."], "structure": {"cell": {"a": 10.512, "b": 3.818, "c": 10.408}, "sites": [["Er", "4c", 0.0105, 0.25, 0.1868], ["Er", "4c", 0.1917, 0.25, 0.5039], ["S", "4c", 0.1187, 0.25, 0.9443], ["S", "4c", 0.2733, 0.25, 0.1944], ["S", "4c", 0.4538, 0.25, 0.8729]], "relaxed_in": "r²SCAN", "starting_structure": "a calculated one from the Materials Project"}, "ground_state": {"method": "r²SCAN", "program": "our DFT code", "energy_above_hull_meV_per_atom": 21, "magnetic_order_without_4f_moments": "none"}, "notes_on_the_results": {"notes": ["The remaining notes are on the crystal's structure and ground state.", "The crystal lies 21 meV per atom above another structure of this formula, one built by analogy with a form of Tm₂S₃, in space group Ia-3.", "At its size, the gap in r²SCAN is typically 20 to 40% too narrow, by our tests, and can be under half the real one."]}, "run_times": {"this_property": ["Our DFT code, r²SCAN relaxation in a fixed cell for the elastic constants, 7 runs (20 atoms, 126 k-points): from 14 s (2 steps) to 43 s (5 steps) on 16 vCPUs (AMD EPYC), summing to 3.8 min.", "Our DFT code, r²SCAN single point for the elastic constants (20 atoms, 126 k-points): 10 s on 16 vCPUs (AMD EPYC).", "Together these used 63 vCPU-minutes."]}}